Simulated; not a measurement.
{"formula": "MgIn2F8", "space_group": "C2/m", "property": "relaxed structure and formation energy", "method": {"name": "r²SCAN", "program": "dft", "known_error": "On oxides and halides in our tests, it missed measured formation enthalpies by 0.07 eV per atom and volumes by 1% on average. Its competing phases and elements may have used one too. Put on one zero, their energies agreed within 0.13 meV per atom in nine of ten, but about one magnetic run in fifty ended in another state."}, "notes": ["A learned potential took the relaxation's first steps, and DFT finished it. No distortion of lower symmetry was looked for, except any that an order of spins or orbitals brings, so the crystal may be unstable against one.", "The hull is built from a list of measured and predicted phases of these elements, in the same method. Most of those were relaxed by a learned potential and then loosely by DFT, which in a few left the potential's cell as it was.", "A label such as F1 counts that element's sites, in the structure's order.", "The formation energy is relative to hcp Mg, tetragonal In and F₂ molecules.", "Our list of phases has no other structure of this formula, so none was compared.", "The gap of a halide in r²SCAN is typically 25 to 35% too narrow, by our tests."], "values": {"formation_energy_eV_per_atom": -3.064, "energy_above_hull_meV_per_atom": 22, "cohesive_energy_eV_per_atom": 4.29, "band_gap_eV": 4.96, "gap_is_direct": false, "least_direct_gap_eV": 5.01, "density_g_per_cm3": 4.96, "volume_Å3_per_atom": 12.35, "magnetic_order": "none", "dimensions_of_bonding": 3, "is_polar": false, "nearest_neighbours_Å": {"Mg–F": 1.9, "In–F": 2.02}, "neighbours": {"Mg": "6 F (2 at 1.90 and 4 at 2.03 Å) [MgF₆ octahedron, angles 79 to 101°]", "In": "7 F at 2.02 to 2.23 Å", "F1": "1 Mg at 1.90 Å and 1 In at 2.02 Å", "F2": "2 In at 2.13 Å (107° apart)", "F3": "1 Mg at 2.03 Å and 2 In at 2.15 and 2.23 Å"}, "shortest_distances_of_other_pairs_Å": {"Mg–In": 3.38, "In–In": 3.43}, "lowest_mixture_of_other_formulas": [{"formula": "InF3", "space_group": "R-3c", "share_of_atoms": 0.727, "formation_energy_eV_per_atom": -2.804, "structure_is_from": "the Materials Project"}, {"formula": "MgF2", "space_group": "P4_2/mnm", "share_of_atoms": 0.273, "formation_energy_eV_per_atom": -3.835, "structure_is_from": "the Materials Project"}], "energy_above_that_mixture_meV_per_atom": 22}, "structure": {"cell": {"a": 8.786, "b": 6.647, "c": 4.844, "beta": 106.1}, "sites": [["Mg", "2a", 0, 0, 0], ["In", "4i", 0.3212, 0, 0.5779], ["F", "4i", 0.1472, 0, 0.7768], ["F", "4i", 0.4294, 0, 0.2357], ["F", "8j", 0.1439, 0.1943, 0.2746]], "relaxed_in": "r²SCAN", "before_relaxation": {"source": "a calculated one from the Alexandria database", "space_group": "C2/m", "cell": {"a": 8.865, "b": 6.758, "c": 4.983, "beta": 105.63}, "sites": [["Mg", "2a", 0, 0, 0], ["In", "4i", 0.3197, 0, 0.5747], ["F", "4i", 0.1517, 0, 0.7864], ["F", "4i", 0.4314, 0, 0.2409], ["F", "8j", 0.1426, 0.193, 0.279]]}}, "notes_on_the_results": {"notes": ["Through its 6 F, Mg shares edges with 2 In, and corners with 6 In. Through its 7 F, In shares edges with 1 Mg and 3 In, and corners with 3 Mg.", "The relaxed crystal is itself among the listed phases, one from Alexandria.", "No moments survive from a start with parallel spins.", "The band gap is indirect, from the zone-boundary point k = (0, 0, 0.5) to Γ. The least direct gap lies at Γ. Here k is in the reciprocal axes of the conventional cell."]}, "run_times": {"relaxation_and_ground_state": ["The learned potential PET-MAD, first guess at the structure, which DFT may not use (11 atoms): 14 s on 4 vCPUs (Intel Xeon).", "r²SCAN single point, 2 runs (11 atoms): 13 s (64 k-points, spin-polarised) and 13 s (288 k-points) on 4 vCPUs (AMD EPYC).", "r²SCAN relaxation (11 atoms, 64 k-points, 5 steps): 17 s on 4 vCPUs (AMD EPYC).", "r²SCAN single point with band energies, 2 runs (11 atoms, 64 k-points): 7 s (bands at 10 k-points) and 23 s (bands at 134 k-points) on 4 vCPUs (AMD EPYC).", "Together these used 5.8 vCPU-minutes."]}}